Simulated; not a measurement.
{"formula": "Ag2Cr2O7", "space_group": "C2/m", "property": "elastic stiffness", "method": {"name": "r²SCAN, from the stresses under strains of about 1% with the atoms relaxed, at 0 K", "program": "dft", "known_error": "In our tests of r²SCAN on semiconductors and insulators without moments, the bulk modulus was typically 6% from the measured one (167 crystals), and the shear modulus 4%, mostly too high (57)."}, "notes": ["The constants are the independent ones, in Voigt's notation, with x along a and y in the plane of a and b.", "The first three moduli are a polycrystal's, as Hill's means of Reuss's and Voigt's bounds, and they give the sound speeds and the Debye temperature. The hydrostatic bulk modulus is a single crystal's, in the limit of zero pressure. The minimum conductivity is Cahill's estimate of what vibrations alone would carry in the same solid fully disordered, at high temperature, and isn't the crystal's.", "An elastically stable crystal can still have unstable vibrations.", "The remaining notes are on the crystal's structure and ground state.", "The gap in r²SCAN is typically 20 to 30% too narrow, by our tests."], "caution": "Some of these results are doubtful; see the notes after them.", "structure": {"cell": {"a": 7.337, "b": 9.063, "c": 4.885, "beta": 103.05}, "sites": [["Ag", "4g", 0, 0.3042, 0], ["Cr", "4i", 0.2157, 0, 0.4097], ["O", "2c", 0, 0, 0.5], ["O", "4i", 0.3775, 0, 0.6987], ["O", "8j", 0.23, 0.147, 0.2245]], "relaxed_in": "r²SCAN", "starting_structure": "a calculated one from the Alexandria database"}, "values": {"bulk_modulus_GPa": 53.2, "shear_modulus_GPa": 15.9, "young_modulus_GPa": 43.3, "poisson_ratio": 0.36, "elastically_stable": true, "elastic_constants_GPa": {"C11": 92.5, "C12": 34.6, "C13": 44.2, "C22": 70.2, "C23": 55.4, "C33": 70.6, "C44": 29.1, "C55": 20.0, "C66": 10.7, "C15": 1.8, "C25": 14.8, "C35": 8.7, "C46": 0.4}, "density_g_per_cm3": 4.53, "hydrostatic_bulk_modulus_GPa": 50.6, "bulk_modulus_bounds_GPa": [50.6, 55.7], "shear_modulus_bounds_GPa": [13.2, 18.6], "universal_anisotropy_index": 2.2, "bulk_over_shear_modulus": 3.35, "young_moduli_along_x_y_z_GPa": [64.0, 23.3, 22.9], "linear_compressibilities_along_x_y_z_per_TPa": [5.21, 11.1, 3.44], "longitudinal_sound_speed_km_per_s": 4.05, "transverse_sound_speed_km_per_s": 1.87, "mean_sound_speed_km_per_s": 2.11, "debye_temperature_K": 258, "minimum_lattice_thermal_conductivity_W_per_m_K": 0.73}, "measured": ["Measured on Ag2Cr2O7 (P-1): density 4.77 g/cm³.", "Measured on Ag2Cr2O7 (P-1): density 4.77 g/cm³ (triclinic).", "Measured on Ag2Cr2O7 (P-1): density 4.77 g/cm³ (298 K)."], "ground_state": {"method": "r²SCAN", "program": "dft", "energy_above_hull_meV_per_atom": 0, "magnetic_order": "none"}, "notes_on_the_results": {"notes": ["The crystal is so anisotropic that its polycrystal's shear modulus, and what follows from that, is only a rough guide.", "The remaining notes are on the crystal's structure and ground state.", "The crystal's relaxation moved far from the starting structure.", "The crystal's relaxation began in space group C2/c with 22 atoms in the primitive cell, and ended within 0.03 Å of the higher symmetry of space group C2/m."]}, "run_times": {"this_property": ["r²SCAN relaxation in a fixed cell for the elastic constants, 9 runs (11 atoms, 120 k-points): from 7 s (5 steps) to 22 s (6 steps) on 16 vCPUs, summing to 1.7 min."]}}